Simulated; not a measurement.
{"formula": "SrSbTeO6", "space_group": "P-31c", "property": "band gap and magnetic moments under pressure", "method": {"name": "r²SCAN, from cells of slightly less and more volume with the shape and atoms relaxed, at 0 K", "program": "dft", "known_error": "In our tests of r²SCAN on nine mostly stiff crystals without moments, the gap's dE/d ln V was on average 1.0 eV from the measured one and its dE/dP 7 meV per GPa, though a soft crystal's error per GPa can be many times that, and those tests say nothing of a magnet's slopes."}, "notes": ["The slopes leave out spin–orbit coupling, which can change them.", "The remaining notes are on the crystal's structure and ground state.", "r²SCAN can choose the wrong magnetic order, or give one to a crystal that really has none.", "By the formula's charges, its Sb or Te has a partly filled s shell, so in the real crystal those ions may split into two valences, and have no moments. In our tests the lowest forms of BaBiO₃, SrBiO₃ and BiO₂ had two Bi sites and no moments."], "caution": "Some of these results are doubtful; see the notes after them.", "structure": {"cell": {"a": 5.406, "c": 10.715}, "sites": [["Sr", "2b", 0, 0, 0], ["Sb", "2c", "1/3", "2/3", 0.25], ["Te", "2d", "2/3", "1/3", 0.25], ["O", "12i", 0.0085, 0.3806, 0.1459]], "relaxed_in": "r²SCAN", "starting_structure": "a calculated one from the Alexandria database"}, "values": {"gap_slope_with_pressure_meV_per_GPa": 7.0, "gap_slope_with_log_volume_eV": -0.57, "least_direct_gap_slope_with_log_volume_eV": -0.39, "log_moment_slope_with_log_volume": -0.22, "hydrostatic_bulk_modulus_GPa": 81.3}, "ground_state": {"method": "r²SCAN", "program": "dft", "energy_above_hull_meV_per_atom": 128, "band_gap_eV": 0.19, "band_gap_with_spin_orbit_eV": 0.19, "magnetic_order": "antiferromagnetic"}, "notes_on_the_results": {"notes": ["With 1% less and more volume (steps of 0.01 in ln V), and the shape and atoms relaxed, in the same magnetic order, the pressure changes by +0.83 and −0.79 GPa, which is a bulk modulus of 81.3 GPa. Each 1% of volume changes a by 0.15% and c by 0.71%.", "The r²SCAN gap changes by +6 meV when squeezed and by −6 meV when stretched, so dE/d ln V is −0.57 eV and dE/dP is 7.0 meV per GPa.", "The least direct gap changes by +4 meV when squeezed and by −4 meV when stretched, so its dE/d ln V is −0.39 eV and its dE/dP is 4.8 meV per GPa.", "The integral of the spin density's size, which is 0.10 μB per atom, changes by +0.22% when squeezed and by −0.23% when stretched, so d ln m/d ln V is −0.22.", "A slope of under 1 eV in the volume is within the method's error, so even its sign is unsure.", "The remaining notes are on the crystal's structure and ground state.", "The ground state's band edges weren't searched for again with spin–orbit coupling, so its gap with that may be too wide.", "In r²SCAN, a gap as narrow as this crystal's is often half the real one, or less."]}, "run_times": {"this_property": ["r²SCAN relaxation in a fixed cell, 7 runs (36 atoms, 72 k-points, spin-polarised): from 38 s (1 step) to 91 s (6 steps) on 16 vCPUs, summing to 8.1 min.", "r²SCAN single point with band energies, 3 runs (36 atoms, 72 k-points, bands at 95 k-points, spin-polarised): 69 to 82 s each on 16 vCPUs (AMD EPYC), summing to 3.8 min.", "Together these used 3.2 vCPU-hours."]}}